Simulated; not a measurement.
{"formula": "Ba8IrAg2", "space_group": "C2/m", "property": "relaxed structure and formation energy", "method": {"name": "r²SCAN+rVV10", "program": "our DFT code", "known_error": "On crystals of molecules or chains in our tests, it missed measured formation enthalpies by 0.07 eV per atom and volumes by 3% on average. Its competing phases and elements may have used any of our builds. Put on one zero, their energies agreed within 0.13 meV per atom in nine of ten, but about one magnetic run in fifty ended in another state."}, "notes": ["A learned potential took the relaxation's first steps, and DFT finished it. No distortion of lower symmetry was looked for, except any that an order of spins or orbitals brings, so the crystal may be unstable against one.", "The values with spin–orbit coupling rest on a further run, with no atom moved and the spins started along c. All the others leave it out. In our tests on six compounds, our DFT code and VASP differed by 0.01 eV per atom on average in the coupling's effect on the formation energy.", "The hull is built from a list of measured and predicted phases of these elements, in the same method. Most of those were relaxed by a learned potential and then loosely by DFT, which in a few left the potential's cell as it was.", "In our tests the cohesive energies of 22 transition metals missed by 0.4 eV per atom on average, and a compound carries its elements' errors in proportion.", "The states at the Fermi level are averaged over about 0.1 eV.", "A label such as Ba1 counts that element's sites, in the structure's order.", "The formation energy is relative to bcc Ba, fcc Ir and fcc Ag.", "Our list of phases has no other structure of this formula, so none was compared.", "r²SCAN+rVV10 can give a metal moments that are too large, or that the real one lacks, and can choose the wrong order."], "caution": "Some of these results are doubtful; see the notes after them.", "structure": {"cell": {"a": 15.195, "b": 8.387, "c": 8.605, "beta": 90.89}, "sites": [["Ba", "4i", 0.1934, 0, 0.8984], ["Ba", "4i", 0.2953, 0, 0.4086], ["Ba", "8j", 0.0384, 0.2459, 0.2403], ["Ir", "2a", 0, 0, 0], ["Ag", "4i", 0.0918, 0, 0.5442]], "relaxed_in": "r²SCAN+rVV10", "before_relaxation": {"source": "a calculated one from the Alexandria database", "space_group": "C2/m", "cell": {"a": 15.402, "b": 8.464, "c": 8.782, "beta": 90.09}, "sites": [["Ba", "4i", 0.1931, 0, 0.8937], ["Ba", "4i", 0.2958, 0, 0.3991], ["Ba", "8j", 0.041, 0.2445, 0.2402], ["Ir", "2a", 0, 0, 0], ["Ag", "4i", 0.0931, 0, 0.5434]]}}, "values": {"formation_energy_eV_per_atom": -0.137, "energy_above_hull_meV_per_atom": 52, "cohesive_energy_eV_per_atom": 3.02, "band_gap_eV": 0.0, "states_at_fermi_level_per_eV_per_atom": 0.66, "unenhanced_sommerfeld_coefficient_mJ_per_K2_per_mol_of_atoms": 1.56, "density_g_per_cm3": 4.56, "volume_Å3_per_atom": 49.84, "magnetic_order": "ferromagnetic", "kind_of_order_is_decided_in_this_method": false, "net_moment_μB_per_formula_unit": 0.84, "formation_energy_with_spin_orbit_eV_per_atom": -0.126, "band_gap_with_spin_orbit_eV": 0.0, "states_at_fermi_level_with_spin_orbit_per_eV_per_atom": 0.69, "dimensions_of_bonding": 1, "is_polar": false, "nearest_neighbours_Å": {"Ag–Ag": 2.88, "Ba–Ir": 2.97, "Ba–Ag": 3.32}, "neighbours": {"Ba1": "1 Ir at 3.08 Å and 1 Ag at 3.39 Å (Ir–Ba–Ag 80°)", "Ba2": "1 Ag at 3.32 Å", "Ba3": "1 Ir at 2.97 Å and 2 Ag at 3.42 Å", "Ir": "6 Ba (4 at 2.97 and 2 at 3.08 Å) [octahedron]", "Ag": "1 Ag at 2.88 Å and 6 Ba (1 at 3.32, 1 at 3.39 and 4 at 3.42 Å)"}, "lowest_mixture_of_other_formulas": [{"formula": "Ba6Ir", "space_group": "Pnma", "share_of_atoms": 0.636, "formation_energy_eV_per_atom": -0.159, "structure_is_from": "Alexandria"}, {"formula": "BaAg", "space_group": "Pnma", "share_of_atoms": 0.364, "formation_energy_eV_per_atom": -0.242, "structure_is_from": "the Materials Project"}], "energy_above_that_mixture_meV_per_atom": 52}, "notes_on_the_results": {"notes": ["The strongest bonds, judged by their lengths, form chains, and the shortest contact between those is Ba–Ba at 4.26 Å.", "The magnetic order is undecided, since no order with opposed spins was tried.", "The Ba–Ba contact of 4.26 Å isn't counted as a bond, but is at most 5% longer than the bonds in Ba metal, so the crystal's bonding may well be three-dimensional after all."]}, "run_times": {"relaxation_and_ground_state": ["The learned potential PET-MAD, first guess at the structure, which DFT may not use (11 atoms): 9 s on 4 vCPUs (AMD EPYC).", "Our DFT code, r²SCAN+rVV10 single point (11 atoms, 18 k-points, spin-polarised): 48 s on 4 vCPUs (AMD EPYC).", "Our DFT code, r²SCAN+rVV10 single point, 3 runs (11 atoms, 90 k-points, light settings): from 9 s to 42 s (spin-polarised) on 16 vCPUs (AMD EPYC), summing to 88 s.", "Our DFT code, r²SCAN+rVV10 relaxation, 4 runs (11 atoms): from 21 s (72 k-points, 5 steps) to 86 s (180 k-points, spin-polarised, 2 steps) on 16 vCPUs (AMD EPYC), summing to 3.5 min.", "Our DFT code, r²SCAN+rVV10 single point with band energies (11 atoms, 180 k-points, bands at 149 k-points, spin-polarised): 1.8 min on 16 vCPUs (AMD EPYC).", "Our DFT code, r²SCAN+rVV10 single point with density of states (11 atoms, 36 k-points, 288-point k-mesh for the density of states, spin-polarised): 48 s on 16 vCPUs (AMD EPYC).", "Our DFT code, r²SCAN+rVV10+SOC single point with density of states (11 atoms, 36 k-points, 288-point k-mesh for the density of states): 3.0 min on 16 vCPUs (AMD EPYC).", "Together these used 2.9 vCPU-hours."]}}